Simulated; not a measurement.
{"formula": "CaPt2Zn3", "space_group": "P6/mmm", "property": "orbital make-up of the electronic states", "method": {"name": "r²SCAN, with Löwdin's projections of the states", "program": "our DFT code", "known_error": "In our tests on 61 crystals, our DFT code and VASP agreed within 0.05 eV on a centre and 1 point on a share nine times in ten, but another choice of orbitals often changes a share by 10 to 60% of itself, and typically moves a centre by 0.1 eV, or by 0.3 for an early metal's d and 0.7 for a metal's p."}, "notes": ["Our DFT code projects the states on free atoms' orbitals, made orthogonal by Löwdin's method, and our own script averages over energy, so counts and shares are approximate.", "A shell's centre is the mean energy of the middle 80% of its filled states, over all its element's atoms, and its marks are the means around their 10% and 90% points. Its count includes its share of the bonds, so a formally empty shell has one too.", "In our tests against measurement (in arXiv:1505.05245 and arXiv:2007.11150), r²SCAN put the d states of Zn and Cd 1.6 to 3.2 eV too high.", "Energies are from the Fermi level, and states are counted down to −12 eV, or −17 for Zn 3d. A shell may have gaps between its marks, so its centre is a mean and needn't be a level. Weight in a distant band can pull a mark far out, and the centre too.", "Densities of states are of both spins, and are converged to about 5%, except beside narrow peaks and in dips. Those at the Fermi level are averaged over about 0.1 eV, so beside a steep edge they take in its tail.", "The empty d shell of Ca is projected on for the shares, and not for the counts.", "The d shell of Ca is wide enough to take in part of the neighbours' states, so its weight at the Fermi level can be too high.", "These states are calculated without spin–orbit coupling, which would split Pt 5d."], "caution": "Some of these results are doubtful; see the notes after them.", "values": {"filled_shells": {"Pt 5d": {"electrons_per_atom": 9.4, "centre_eV": -3.52, "lower_mark_eV": -5.7, "upper_mark_eV": -2.2}, "Zn 3d": {"electrons_per_atom": 10.0, "centre_eV": -7.59, "lower_mark_eV": -8.0, "upper_mark_eV": -6.9}}, "states_at_the_fermi_level_per_eV_per_atom": 0.33, "mean_states_per_eV_per_atom_in_ranges_from_the_fermi_level": {"−1.5 to 0 eV": 0.28, "−0.3 to 0 eV": 0.34, "0 to 0.3 eV": 0.38, "0 to 1.5 eV": 0.39}, "shares_at_the_fermi_level_percent": {"Pt 5d": 20, "Ca 3d": 12, "Zn 3d": 2, "the rest": 66}, "states_at_the_fermi_level_per_eV_per_atom_of_its_element": {"Ca 3d": 0.24, "Pt 5d": 0.2, "Zn 3d": 0.011}}, "structure": {"cell": {"a": 9.327, "c": 4.2}, "sites": [["Ca", "1a", 0, 0, 0], ["Ca", "2d", "1/3", "2/3", 0.5], ["Pt", "6l", 0.1866, 0.3732, 0], ["Zn", "3f", 0.5, 0, 0], ["Zn", "6k", 0.2874, 0, 0.5]], "relaxed_in": "r²SCAN", "starting_structure": "a guess, made by putting other elements into another crystal's structure, and relaxing or resizing it with learned potentials"}, "ground_state": {"method": "r²SCAN", "program": "our DFT code", "energy_above_hull_meV_per_atom": 0, "magnetic_order": "none"}, "notes_on_the_results": {"notes": ["Within 1.5 eV of the Fermi level the density of states, per eV and atom and averaged over about 0.1 eV, is highest (0.51) at +0.60 eV. Within 1.5 eV of the Fermi level it is lowest (0.23) at −0.55 eV.", "The rest of the states lies in shells that aren't named, such as most elements' outer s, or in no orbital, as between the atoms. At the Fermi level it is so large that the named shells are a poor description. Most metals' empty p shells aren't projected on, so their neighbours' counts and shares take in part of that weight."]}, "run_times": {"this_property": ["Our DFT code, r²SCAN single point with density of states, 2 runs (18 atoms, 225 k-points, 1,024-point k-mesh for the density of states): 22 s each on 16 vCPUs (AMD EPYC).", "Of these, the runs added for the analysis of the shells (methods run: r²SCAN) used 5.9 vCPU-minutes.", "Of these, the runs added for the analysis of the Fermi level (methods run: r²SCAN) used 5.9 vCPU-minutes.", "A calculation may also rest on runs that weren't added for it."]}}